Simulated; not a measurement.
{"series": "Responses to fields and strains: Wurtzites with 6 Si on cation sites and 2 cation vacancies, in a cell of 48 formula units, stress-free", "what_changes": "the host", "about": "These values are gathered from the members' own records, and the series may have further members that aren't given here. A pair of members is compared in the methods that have both. The methods disagree on it if two put it in opposite orders, each by more than any stated margin, and it's otherwise too close to tell if one is within that margin. Signs are counted likewise. A percentage is null where the mean size is within the margin. Agreement between methods doesn't show that they're right.", "quantities": [{"quantity": "the wurtzite phase's static permittivity along c", "methods_and_checks": [{"for": ["AlN", "Al0.75Sc0.25N", "Al0.67Sc0.33N"], "about": "DFT, for one domain at 0 K, from structures that the learned potential PET-MAD proposed. Each functional has its own relaxations. Against measurements, the static permittivity of stress-free cells in r²SCAN+rVV10 had errors of −35 to +15% (9 values) in AlN and its alloys."}, {"for": ["GaN"], "about": "DFT, for one domain at 0 K, from structures that the learned potential PET-MAD proposed. Each functional has its own relaxations. Against measurements, the static permittivity of stress-free cells in r²SCAN+rVV10 had errors of +0 to +1% (2 values) in GaN."}], "members": [{"member": "AlN", "r²SCAN+rVV10": 9.47, "r²SCAN": 9.48, "PBEsol": 10.18, "LDA": 9.93, "HSE06": 9.46}, {"member": "GaN", "r²SCAN+rVV10": 10.53, "r²SCAN": 10.61, "PBEsol": 11.18, "LDA": 10.74, "HSE06": 10.29}, {"member": "Al0.75Sc0.25N", "r²SCAN+rVV10": 13.6, "r²SCAN": 13.72, "PBEsol": 14.5, "LDA": 14.14, "HSE06": 13.47}, {"member": "Al0.67Sc0.33N", "r²SCAN+rVV10": 12.79, "r²SCAN": 12.81, "PBEsol": 13.71, "LDA": 13.47, "HSE06": 12.56}], "agreement": {"margin": 0.05, "all methods": {"on_each_member's_sign": {"agree": 4, "disagree": 0}, "on_each_pair's_order": {"agree": 6, "disagree": 0}}, "r²SCAN against r²SCAN+rVV10": {"on_each_member's_sign": {"agree": 4, "disagree": 0}, "on_each_pair's_order": {"agree": 6, "disagree": 0}, "mean_difference": 0.0575, "mean_absolute_difference_as_percent_of_the_mean_size": 0.5, "mean_absolute_difference_in_changes_between_members_as_percent_of_their_mean_size": 2.7}, "PBEsol against r²SCAN+rVV10": {"on_each_member's_sign": {"agree": 4, "disagree": 0}, "on_each_pair's_order": {"agree": 6, "disagree": 0}, "mean_difference": 0.795, "mean_absolute_difference_as_percent_of_the_mean_size": 6.9, "mean_absolute_difference_in_changes_between_members_as_percent_of_their_mean_size": 6.8}, "LDA against r²SCAN+rVV10": {"on_each_member's_sign": {"agree": 4, "disagree": 0}, "on_each_pair's_order": {"agree": 6, "disagree": 0}, "mean_difference": 0.473, "mean_absolute_difference_as_percent_of_the_mean_size": 4.1, "mean_absolute_difference_in_changes_between_members_as_percent_of_their_mean_size": 10.2}, "HSE06 against r²SCAN+rVV10": {"on_each_member's_sign": {"agree": 4, "disagree": 0}, "on_each_pair's_order": {"agree": 6, "disagree": 0}, "mean_difference": -0.152, "mean_absolute_difference_as_percent_of_the_mean_size": 1.3, "mean_absolute_difference_in_changes_between_members_as_percent_of_their_mean_size": 5.4}}}, {"quantity": "the wurtzite phase's e33, in C/m²", "methods_and_checks": [{"for": ["AlN", "Al0.75Sc0.25N", "Al0.67Sc0.33N"], "about": "DFT, for one domain at 0 K, from structures that the learned potential PET-MAD proposed. Each functional has its own relaxations. Against measurements, the constants e of stress-free cells in r²SCAN+rVV10 had errors of −13 to +24% (14 values) in AlN and its alloys."}, {"for": ["GaN"], "about": "DFT, for one domain at 0 K, from structures that the learned potential PET-MAD proposed. Each functional has its own relaxations. This quantity wasn't checked against measurements in GaN."}], "members": [{"member": "AlN", "r²SCAN+rVV10": 1.5, "r²SCAN": 1.45, "PBEsol": 1.6, "LDA": 1.66, "HSE06": 1.52}, {"member": "GaN", "r²SCAN+rVV10": 0.82, "r²SCAN": 0.75, "PBEsol": 0.8, "LDA": 0.87, "HSE06": 0.79}, {"member": "Al0.75Sc0.25N", "r²SCAN+rVV10": 2.25, "r²SCAN": 2.23, "PBEsol": 2.4, "LDA": 2.46, "HSE06": 2.3}, {"member": "Al0.67Sc0.33N", "r²SCAN+rVV10": 2.16, "r²SCAN": 2.09, "PBEsol": 2.3, "LDA": 2.41, "HSE06": 2.17}], "agreement": {"margin": 0.015, "all methods": {"on_each_member's_sign": {"agree": 4, "disagree": 0}, "on_each_pair's_order": {"agree": 6, "disagree": 0}}, "r²SCAN against r²SCAN+rVV10": {"on_each_member's_sign": {"agree": 4, "disagree": 0}, "on_each_pair's_order": {"agree": 6, "disagree": 0}, "mean_difference": -0.0525, "mean_absolute_difference_as_percent_of_the_mean_size": 3.1, "mean_absolute_difference_in_changes_between_members_as_percent_of_their_mean_size": 3.4}, "PBEsol against r²SCAN+rVV10": {"on_each_member's_sign": {"agree": 4, "disagree": 0}, "on_each_pair's_order": {"agree": 6, "disagree": 0}, "mean_difference": 0.0925, "mean_absolute_difference_as_percent_of_the_mean_size": 6.1, "mean_absolute_difference_in_changes_between_members_as_percent_of_their_mean_size": 11.1}, "LDA against r²SCAN+rVV10": {"on_each_member's_sign": {"agree": 4, "disagree": 0}, "on_each_pair's_order": {"agree": 6, "disagree": 0}, "mean_difference": 0.167, "mean_absolute_difference_as_percent_of_the_mean_size": 10.0, "mean_absolute_difference_in_changes_between_members_as_percent_of_their_mean_size": 13.1}, "HSE06 against r²SCAN+rVV10": {"on_each_member's_sign": {"agree": 4, "disagree": 0}, "on_each_pair's_order": {"agree": 6, "disagree": 0}, "mean_difference": 0.0125, "mean_absolute_difference_as_percent_of_the_mean_size": 1.6, "mean_absolute_difference_in_changes_between_members_as_percent_of_their_mean_size": 5.1}}}, {"quantity": "the wurtzite phase's d33 with its plane clamped, in pm/V", "methods_and_checks": [{"for": ["AlN", "Al0.75Sc0.25N", "Al0.67Sc0.33N"], "about": "DFT, for one domain at 0 K, from structures that the learned potential PET-MAD proposed. Each functional has its own relaxations. Against measurements, the constants d of stress-free cells in r²SCAN+rVV10 had errors of −22 to +28% (9 values) in AlN and its alloys."}, {"for": ["GaN"], "about": "DFT, for one domain at 0 K, from structures that the learned potential PET-MAD proposed. Each functional has its own relaxations. This quantity wasn't checked against measurements in GaN."}], "members": [{"member": "AlN", "r²SCAN+rVV10": 4.14, "r²SCAN": 3.99, "PBEsol": 4.81, "LDA": 4.81, "HSE06": 4.24}, {"member": "GaN", "r²SCAN+rVV10": 2.14, "r²SCAN": 1.99, "PBEsol": 2.22, "LDA": 2.25, "HSE06": 2.09}, {"member": "Al0.75Sc0.25N", "r²SCAN+rVV10": 9.0, "r²SCAN": 8.94, "PBEsol": 10.7, "LDA": 10.53, "HSE06": 9.37}, {"member": "Al0.67Sc0.33N", "r²SCAN+rVV10": 9.65, "r²SCAN": 9.29, "PBEsol": 11.53, "LDA": 11.77, "HSE06": 9.77}], "agreement": {"margin": 0.05, "all methods": {"on_each_member's_sign": {"agree": 4, "disagree": 0}, "on_each_pair's_order": {"agree": 6, "disagree": 0}}, "r²SCAN against r²SCAN+rVV10": {"on_each_member's_sign": {"agree": 4, "disagree": 0}, "on_each_pair's_order": {"agree": 6, "disagree": 0}, "mean_difference": -0.18, "mean_absolute_difference_as_percent_of_the_mean_size": 2.9, "mean_absolute_difference_in_changes_between_members_as_percent_of_their_mean_size": 3.3}, "PBEsol against r²SCAN+rVV10": {"on_each_member's_sign": {"agree": 4, "disagree": 0}, "on_each_pair's_order": {"agree": 6, "disagree": 0}, "mean_difference": 1.08, "mean_absolute_difference_as_percent_of_the_mean_size": 17.4, "mean_absolute_difference_in_changes_between_members_as_percent_of_their_mean_size": 23.5}, "LDA against r²SCAN+rVV10": {"on_each_member's_sign": {"agree": 4, "disagree": 0}, "on_each_pair's_order": {"agree": 6, "disagree": 0}, "mean_difference": 1.11, "mean_absolute_difference_as_percent_of_the_mean_size": 17.8, "mean_absolute_difference_in_changes_between_members_as_percent_of_their_mean_size": 25.2}, "HSE06 against r²SCAN+rVV10": {"on_each_member's_sign": {"agree": 4, "disagree": 0}, "on_each_pair's_order": {"agree": 6, "disagree": 0}, "mean_difference": 0.135, "mean_absolute_difference_as_percent_of_the_mean_size": 2.6, "mean_absolute_difference_in_changes_between_members_as_percent_of_their_mean_size": 4.7}}}, {"quantity": "the wurtzite phase's thickness coupling kt², in %", "methods_and_checks": [{"for": ["AlN", "Al0.75Sc0.25N", "Al0.67Sc0.33N"], "about": "DFT, for one domain at 0 K, from structures that the learned potential PET-MAD proposed. Each functional has its own relaxations. Against measurements, the coupling of stress-free cells in r²SCAN+rVV10 had errors of −4 to +94% (7 values) in AlN and its alloys."}, {"for": ["GaN"], "about": "DFT, for one domain at 0 K, from structures that the learned potential PET-MAD proposed. Each functional has its own relaxations. This quantity wasn't checked against measurements in GaN."}], "members": [{"member": "AlN", "r²SCAN+rVV10": 6.9, "r²SCAN": 6.4, "PBEsol": 7.9, "LDA": 8.3, "HSE06": 7.2}, {"member": "GaN", "r²SCAN+rVV10": 1.8, "r²SCAN": 1.6, "PBEsol": 1.8, "LDA": 2.0, "HSE06": 1.8}, {"member": "Al0.75Sc0.25N", "r²SCAN+rVV10": 14.4, "r²SCAN": 14.1, "PBEsol": 16.7, "LDA": 17.2, "HSE06": 15.3}, {"member": "Al0.67Sc0.33N", "r²SCAN+rVV10": 15.5, "r²SCAN": 14.6, "PBEsol": 17.9, "LDA": 19.2, "HSE06": 16.0}], "agreement": {"margin": 0.15, "all methods": {"on_each_member's_sign": {"agree": 4, "disagree": 0}, "on_each_pair's_order": {"agree": 6, "disagree": 0}}, "r²SCAN against r²SCAN+rVV10": {"on_each_member's_sign": {"agree": 4, "disagree": 0}, "on_each_pair's_order": {"agree": 6, "disagree": 0}, "mean_difference": -0.475, "mean_absolute_difference_as_percent_of_the_mean_size": 4.9, "mean_absolute_difference_in_changes_between_members_as_percent_of_their_mean_size": 4.7}, "PBEsol against r²SCAN+rVV10": {"on_each_member's_sign": {"agree": 4, "disagree": 0}, "on_each_pair's_order": {"agree": 6, "disagree": 0}, "mean_difference": 1.42, "mean_absolute_difference_as_percent_of_the_mean_size": 14.8, "mean_absolute_difference_in_changes_between_members_as_percent_of_their_mean_size": 17.5}, "LDA against r²SCAN+rVV10": {"on_each_member's_sign": {"agree": 4, "disagree": 0}, "on_each_pair's_order": {"agree": 6, "disagree": 0}, "mean_difference": 2.02, "mean_absolute_difference_as_percent_of_the_mean_size": 21.0, "mean_absolute_difference_in_changes_between_members_as_percent_of_their_mean_size": 24.5}, "HSE06 against r²SCAN+rVV10": {"on_each_member's_sign": {"agree": 4, "disagree": 0}, "on_each_pair's_order": {"agree": 6, "disagree": 0}, "mean_difference": 0.425, "mean_absolute_difference_as_percent_of_the_mean_size": 4.4, "mean_absolute_difference_in_changes_between_members_as_percent_of_their_mean_size": 6.0}}}, {"quantity": "the wurtzite phase's C33, in GPa", "methods_and_checks": [{"for": ["AlN", "Al0.75Sc0.25N", "Al0.67Sc0.33N"], "about": "DFT, for one domain at 0 K, from structures that the learned potential PET-MAD proposed. Each functional has its own relaxations. Against measurements, the stiffness of stress-free cells in r²SCAN+rVV10 had errors of −16 to +14% (19 values) in AlN and its alloys."}, {"for": ["GaN"], "about": "DFT, for one domain at 0 K, from structures that the learned potential PET-MAD proposed. Each functional has its own relaxations. Against measurements, the stiffness of stress-free cells in r²SCAN+rVV10 had errors of −2 to +5% (5 values) in GaN."}], "members": [{"member": "AlN", "r²SCAN+rVV10": 363.0, "r²SCAN": 362.0, "PBEsol": 331.0, "LDA": 346.0, "HSE06": 359.0}, {"member": "GaN", "r²SCAN+rVV10": 384.0, "r²SCAN": 379.0, "PBEsol": 361.0, "LDA": 385.0, "HSE06": 381.0}, {"member": "Al0.75Sc0.25N", "r²SCAN+rVV10": 250.0, "r²SCAN": 249.0, "PBEsol": 224.0, "LDA": 234.0, "HSE06": 246.0}, {"member": "Al0.67Sc0.33N", "r²SCAN+rVV10": 224.0, "r²SCAN": 225.0, "PBEsol": 200.0, "LDA": 205.0, "HSE06": 222.0}], "agreement": {"margin": 1.5, "all methods": {"on_each_member's_sign": {"agree": 4, "disagree": 0}, "on_each_pair's_order": {"agree": 6, "disagree": 0}}, "r²SCAN against r²SCAN+rVV10": {"on_each_member's_sign": {"agree": 4, "disagree": 0}, "on_each_pair's_order": {"agree": 6, "disagree": 0}, "mean_difference": -1.5, "mean_absolute_difference_as_percent_of_the_mean_size": 0.7, "mean_absolute_difference_in_changes_between_members_as_percent_of_their_mean_size": 3.0}, "PBEsol against r²SCAN+rVV10": {"on_each_member's_sign": {"agree": 4, "disagree": 0}, "on_each_pair's_order": {"agree": 6, "disagree": 0}, "mean_difference": -26.2, "mean_absolute_difference_as_percent_of_the_mean_size": 8.6, "mean_absolute_difference_in_changes_between_members_as_percent_of_their_mean_size": 4.9}, "LDA against r²SCAN+rVV10": {"on_each_member's_sign": {"agree": 4, "disagree": 0}, "on_each_pair's_order": {"agree": 6, "disagree": 0}, "mean_difference": -12.8, "mean_absolute_difference_as_percent_of_the_mean_size": 4.3, "mean_absolute_difference_in_changes_between_members_as_percent_of_their_mean_size": 10.3}, "HSE06 against r²SCAN+rVV10": {"on_each_member's_sign": {"agree": 4, "disagree": 0}, "on_each_pair's_order": {"agree": 6, "disagree": 0}, "mean_difference": -3.25, "mean_absolute_difference_as_percent_of_the_mean_size": 1.1, "mean_absolute_difference_in_changes_between_members_as_percent_of_their_mean_size": 1.2}}}]}